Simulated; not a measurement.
{"formula": "ScMgSn", "space_group": "P4/nmm", "property": "magnetic ground state among collinear orders", "method": {"name": "r²SCAN", "program": "dft", "known_error": "On metals with no moment on V to Ni or in an f shell in our tests, it told rightly whether a magnet has a net moment or is an antiferromagnet in 4 of 7, gave moments to 7 of 18 that have no magnetic order, and made weak magnets' moments several times too large. Its competing phases and elements may have used any of our builds. Put on one zero, their energies agreed within 0.13 meV per atom in nine of ten, but about one magnetic run in fifty ended in another state."}, "notes": ["The moments are spins alone, and a site's is that within a sphere whose radius is about 0.4 of its atom's shortest bond.", "The values leave out spin–orbit coupling."], "caution": "Some of these results are doubtful; see the notes after them.", "values": {"magnetic_order": "antiferromagnetic", "kind_of_order_is_decided_in_this_method": true, "net_moment_μB_per_formula_unit": 0.0, "site_moments_μB": {"Sc": [0.15, -0.15]}, "list_of_orders": [{"order": "the ground state's order", "energy_meV_per_magnetic_atom": -8.6}, {"order": "parallel spins", "energy_meV_per_magnetic_atom": -0.7}, {"order": "no moments", "energy_meV_per_magnetic_atom": 0}]}, "structure": {"origin_choice": 2, "cell": {"a": 4.239, "c": 7.687}, "sites": [["Sc", "2c", 0.25, 0.25, 0.3498], ["Mg", "2a", 0.75, 0.25, 0], ["Sn", "2c", 0.25, 0.25, 0.7304]], "relaxed_in": "r²SCAN", "starting_structure": "a calculated one from the Alexandria database"}, "ground_state": {"method": "r²SCAN", "program": "dft", "energy_above_hull_meV_per_atom": 80}, "notes_on_the_results": {"notes": ["By their coarse meshes of k-points, the list's energies can be several meV off.", "The crystal lies 80 meV per atom above another structure of this formula, one from our own calculations in space group I4/mmm.", "Spins are opposed in all of the Sc–Sc pairs at 3.78 Å and in none at 4.24 Å. The spins form (001) layers 2.3 to 5.4 Å apart, two up and two down. Only some starts reach its moments, and DFT often gives such a metal moments that the real one lacks, so this one's may not be real.", "This is the lowest state found from eight collinear starts. The list's distances and energies, per Sc, are from rougher runs with fewer k-points, on the structure relaxed from parallel spins. With the two compared states relaxed and with the full k-points, this state lies 5.8 meV per Sc below the state without moments."]}}